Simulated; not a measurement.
{"series": "Ions by the loss of acac from Ru(acac)(CO)ₙ, in the gas", "what_changes": "the number of CO ligands, n", "about": "These values are gathered from the members' own records, and the series may have further members that aren't given here. A pair of members is compared in the methods that have both. The methods disagree on it if two put it in opposite orders, each by more than any stated margin, and it's otherwise too close to tell if one is within that margin. Signs are counted likewise. A percentage is null where the mean size is within the margin. Agreement between methods doesn't show that they're right.", "quantities": [{"quantity": "the threshold at 0 K of dissociative attachment, with the electron on what is lost, in eV", "methods_and_checks": ["A threshold is the least energy that an electron has to bring for the parts at rest, with no barrier or resonance calculated, and a negative one means that the step gives out energy. Single points in PySCF, in a triple-zeta basis with diffuse functions (quadruple zeta for CCSD(T)), on ωB97X-D3(BJ) structures, with a shared spin–orbit shift and, unless the value is vertical, zero-point energy. A member may never have been made. Each ion has the lowest form that any start reached. Other isomers weren't searched for, and may lie lower. Thresholds of attachment aren't checked against measurements."], "members": [{"member": "e⁻ + Ru(acac) → Ru + acac⁻", "note": "The quartet of Ru(acac) lies too close to its doublet to be sure of its spin. One determinant may give only part of the spin–orbit lowering of the free Ru, so thresholds that produce it may be too high.", "ωB97M-V": 0.75, "PBE0-D3(BJ)": 0.52, "r²SCAN-D4": 0.7, "B2GP-PLYP-D3(BJ)": 0.57, "CCSD(T)": 0.57}, {"member": "e⁻ + Ru(acac)(CO) → Ru(CO) + acac⁻", "ωB97M-V": 1.1, "PBE0-D3(BJ)": 1.07, "r²SCAN-D4": 1.18, "B2GP-PLYP-D3(BJ)": 1.09}, {"member": "e⁻ + Ru(acac)(CO)2 → Ru(CO)2 + acac⁻", "ωB97M-V": 1.69, "PBE0-D3(BJ)": 1.67, "r²SCAN-D4": 1.73, "B2GP-PLYP-D3(BJ)": 1.52}], "agreement": {"margin": 0.05, "all methods": {"on_each_member's_sign": {"agree": 3, "disagree": 0}, "on_each_pair's_order": {"agree": 3, "disagree": 0}}, "PBE0-D3(BJ) against ωB97M-V": {"on_each_member's_sign": {"agree": 3, "disagree": 0}, "on_each_pair's_order": {"agree": 3, "disagree": 0}, "mean_difference": -0.0933, "mean_absolute_difference_as_percent_of_the_mean_size": 7.9, "mean_absolute_difference_in_changes_between_members_as_percent_of_their_mean_size": 22.3}, "r²SCAN-D4 against ωB97M-V": {"on_each_member's_sign": {"agree": 3, "disagree": 0}, "on_each_pair's_order": {"agree": 3, "disagree": 0}, "mean_difference": 0.0233, "mean_absolute_difference_as_percent_of_the_mean_size": 4.8, "mean_absolute_difference_in_changes_between_members_as_percent_of_their_mean_size": 13.8}, "B2GP-PLYP-D3(BJ) against ωB97M-V": {"on_each_member's_sign": {"agree": 3, "disagree": 0}, "on_each_pair's_order": {"agree": 3, "disagree": 0}, "mean_difference": -0.12, "mean_absolute_difference_as_percent_of_the_mean_size": 10.2, "mean_absolute_difference_in_changes_between_members_as_percent_of_their_mean_size": 18.1}}}, {"quantity": "the threshold at 0 K of dissociative ionisation, in eV", "methods_and_checks": ["A threshold is the least energy that an electron has to bring for the parts at rest, with no barrier or resonance calculated, and a negative one means that the step gives out energy. Single points in PySCF, in a triple-zeta basis with diffuse functions (quadruple zeta for CCSD(T)), on ωB97X-D3(BJ) structures, with a shared spin–orbit shift and, unless the value is vertical, zero-point energy. A member may never have been made. Each ion has the lowest form that any start reached. Other isomers weren't searched for, and may lie lower. The check that follows covers only the members that are marked as within it. On 16 measured thresholds of dissociative ionisation (of halomethanes, three hydrides and three carbonyls), ωB97M-V is off by a mean of 0.25 eV (2.1%), which passes the limit of 3% that was set beforehand, as do its trends."], "members": [{"member": "e⁻ + Ru(acac) → Ru⁺ + acac + 2 e⁻", "note": "CCSD(T) is unsure, since its triples move it by 0.66 eV for this value. The quartet of Ru(acac) lies too close to its doublet to be sure of its spin. Its own record has more doubts.", "ωB97M-V": 10.35, "PBE0-D3(BJ)": 10.52, "r²SCAN-D4": 10.92, "B2GP-PLYP-D3(BJ)": 10.53, "CCSD(T)": 10.53}, {"member": "e⁻ + Ru(acac)(CO) → Ru(CO)⁺ + acac + 2 e⁻", "ωB97M-V": 11.21, "PBE0-D3(BJ)": 11.34, "r²SCAN-D4": 11.68, "B2GP-PLYP-D3(BJ)": 11.58}, {"member": "e⁻ + Ru(acac)(CO)2 → Ru(CO)2⁺ + acac + 2 e⁻", "ωB97M-V": 11.61, "PBE0-D3(BJ)": 11.8, "r²SCAN-D4": 12.04, "B2GP-PLYP-D3(BJ)": 12.15}], "agreement": {"margin": 0.05, "all methods": {"on_each_member's_sign": {"agree": 3, "disagree": 0}, "on_each_pair's_order": {"agree": 3, "disagree": 0}}, "PBE0-D3(BJ) against ωB97M-V": {"on_each_member's_sign": {"agree": 3, "disagree": 0}, "on_each_pair's_order": {"agree": 3, "disagree": 0}, "mean_difference": 0.163, "mean_absolute_difference_as_percent_of_the_mean_size": 1.5, "mean_absolute_difference_in_changes_between_members_as_percent_of_their_mean_size": 4.8}, "r²SCAN-D4 against ωB97M-V": {"on_each_member's_sign": {"agree": 3, "disagree": 0}, "on_each_pair's_order": {"agree": 3, "disagree": 0}, "mean_difference": 0.49, "mean_absolute_difference_as_percent_of_the_mean_size": 4.4, "mean_absolute_difference_in_changes_between_members_as_percent_of_their_mean_size": 11.1}, "B2GP-PLYP-D3(BJ) against ωB97M-V": {"on_each_member's_sign": {"agree": 3, "disagree": 0}, "on_each_pair's_order": {"agree": 3, "disagree": 0}, "mean_difference": 0.363, "mean_absolute_difference_as_percent_of_the_mean_size": 3.3, "mean_absolute_difference_in_changes_between_members_as_percent_of_their_mean_size": 28.6}}}, {"quantity": "the threshold at 0 K of dissociative attachment, with the electron on what remains, in eV", "methods_and_checks": ["A threshold is the least energy that an electron has to bring for the parts at rest, with no barrier or resonance calculated, and a negative one means that the step gives out energy. Single points in PySCF, in a triple-zeta basis with diffuse functions (quadruple zeta for CCSD(T)), on ωB97X-D3(BJ) structures, with a shared spin–orbit shift and, unless the value is vertical, zero-point energy. A member may never have been made. Each ion has the lowest form that any start reached. Other isomers weren't searched for, and may lie lower. Thresholds of attachment aren't checked against measurements."], "members": [{"member": "e⁻ + Ru(acac) → Ru⁻ + acac", "note": "The quartet of Ru(acac) lies too close to its doublet to be sure of its spin. One determinant may give only part of the spin–orbit lowering of the free Ru⁻, so thresholds that produce it may be too high.", "ωB97M-V": 2.52, "PBE0-D3(BJ)": 2.43, "r²SCAN-D4": 2.57, "B2GP-PLYP-D3(BJ)": 2.52, "CCSD(T)": 2.29}, {"member": "e⁻ + Ru(acac)(CO) → Ru(CO)⁻ + acac", "note": "In the reference determinant of B2GP-PLYP-D3(BJ), Ru(CO)⁻ is a mixture of spins (⟨S²⟩ is 1.43, against 0.75 for a pure doublet), which makes B2GP-PLYP-D3(BJ) less sure.", "ωB97M-V": 2.9, "PBE0-D3(BJ)": 2.72, "r²SCAN-D4": 2.69, "B2GP-PLYP-D3(BJ)": 2.82}, {"member": "e⁻ + Ru(acac)(CO)2 → Ru(CO)2⁻ + acac", "ωB97M-V": 3.22, "PBE0-D3(BJ)": 2.98, "r²SCAN-D4": 2.94, "B2GP-PLYP-D3(BJ)": 2.95}], "agreement": {"margin": 0.05, "all methods": {"on_each_member's_sign": {"agree": 3, "disagree": 0}, "on_each_pair's_order": {"agree": 3, "disagree": 0}}, "PBE0-D3(BJ) against ωB97M-V": {"on_each_member's_sign": {"agree": 3, "disagree": 0}, "on_each_pair's_order": {"agree": 3, "disagree": 0}, "mean_difference": -0.17, "mean_absolute_difference_as_percent_of_the_mean_size": 5.9, "mean_absolute_difference_in_changes_between_members_as_percent_of_their_mean_size": 21.4}, "r²SCAN-D4 against ωB97M-V": {"on_each_member's_sign": {"agree": 3, "disagree": 0}, "on_each_pair's_order": {"agree": 3, "disagree": 0}, "mean_difference": -0.147, "mean_absolute_difference_as_percent_of_the_mean_size": 6.3, "mean_absolute_difference_in_changes_between_members_as_percent_of_their_mean_size": 47.1}, "B2GP-PLYP-D3(BJ) against ωB97M-V": {"on_each_member's_sign": {"agree": 3, "disagree": 0}, "on_each_pair's_order": {"agree": 3, "disagree": 0}, "mean_difference": -0.117, "mean_absolute_difference_as_percent_of_the_mean_size": 4.1, "mean_absolute_difference_in_changes_between_members_as_percent_of_their_mean_size": 38.6}}}]}